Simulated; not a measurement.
{"formula": "Rb3SrPu2O9", "space_group": "Cm", "property": "relaxed structure and formation energy", "method": {"name": "r²SCAN", "program": "dft", "known_error": "On compounds of Pa to Cm in our tests, with or without rVV10, it missed over 50 measured formation enthalpies by 0.07 to 0.08 eV per atom and 147 volumes by 2.2% on average."}, "notes": ["A learned potential took the relaxation's first steps, and DFT finished it. No distortion of lower symmetry was looked for, except any that an order of spins or orbitals brings, so the crystal may be unstable against one.", "The values with spin–orbit coupling rest on a further run, with no atom moved and the spins started along c. All the others leave it out. With Pa to Cm we haven't tested the coupling's effect on the formation energy against measurement, and it can differ much between functionals and between programs.", "The hull is built from a list of measured and predicted phases of these elements, in the same method. Most of those were relaxed by a learned potential and then loosely by DFT, which in a few left the potential's cell as it was.", "In our tests the cohesive energies of Th to Cm missed by up to 1 eV per atom.", "The density takes Pu's mass number as 244.", "A label such as Rb1 counts that element's sites, in the structure's order.", "The formation energy is relative to bcc Rb, fcc Sr (ferromagnetic in r²SCAN, unlike the real metal; the moments lower that metal by about 8 meV per Sr atom), distorted δ-Pu (not its usual form, antiferromagnetic in r²SCAN, unlike the real metal) and O₂ molecules.", "Our list of phases has no other structure of this formula, so none was compared.", "A partly filled 5f shell has several states in r²SCAN, and a calculation can end in one that is up to 0.1 eV per atom above the lowest, with another gap and another ranking of the magnetic orders. An order of the 5f electrons can distort a crystal far more here than it really does: in our tests it strained a cubic one by 3.5%.", "The moments on plutonium are the spins alone, without the orbital moment, which opposes the spin and is usually as large or larger. The real moments on plutonium, and their order, may be quite different, or they may vanish.", "Plutonium has no stable isotope, so this crystal is radioactive.", "Its gap is called direct or indirect in the zone of the magnetic cell, which is twice as large as the crystal's primitive cell and folds its bands. r²SCAN puts the filled 5f levels of plutonium too high and the empty ones too low, so the real gap may be much wider than r²SCAN's, as it was by 1.5 to 2 eV in our tests of three dioxides.", "With spin–orbit coupling a gap in r²SCAN is usually too narrow, so it needn't be nearer the real one than the gap without.", "r²SCAN can choose the wrong magnetic order, or give one to a crystal that really has none."], "caution": "Some of these results are doubtful; see the notes after them.", "structure": {"cell": {"a": 10.737, "b": 6.175, "c": 7.611, "beta": 90.41}, "sites": [["Rb", "2a", 0, 0, 0], ["Rb", "2a", 0.3305, 0, 0.6572], ["Rb", "2a", 0.6641, 0, 0.3375], ["Sr", "2a", 0.999, 0, 0.4969], ["Pu", "2a", 0.3293, 0, 0.1571], ["Pu", "2a", 0.6662, 0, 0.8419], ["O", "2a", 0.1759, 0, 0.3061], ["O", "2a", 0.5178, 0, 0.9936], ["O", "2a", 0.8102, 0, 0.6944], ["O", "4b", 0.0897, 0.2759, 0.6934], ["O", "4b", 0.2519, 0.25, 0.9961], ["O", "4b", 0.4033, 0.2238, 0.3042]], "relaxed_in": "r²SCAN", "before_relaxation": {"source": "a calculated one from the Alexandria database", "space_group": "P-3m1", "cell": {"a": 6.234, "c": 7.687}, "sites": [["Rb", "1a", 0, 0, 0], ["Rb", "2d", "1/3", "2/3", 0.3397], ["Sr", "1b", 0, 0, 0.5], ["Pu", "2d", "1/3", "2/3", 0.8448], ["O", "3e", 0.5, 0, 0], ["O", "6i", 0.1843, 0.8157, 0.6953]]}}, "values": {"formation_energy_eV_per_atom": -2.519, "energy_above_hull_meV_per_atom": 29, "cohesive_energy_eV_per_atom": 4.92, "band_gap_eV": 0.71, "gap_is_direct": false, "least_direct_gap_eV": 0.81, "density_g_per_cm3": 6.42, "volume_Å3_per_atom": 16.82, "magnetic_order": "antiferromagnetic", "kind_of_order_is_decided_in_this_method": true, "net_moment_μB_per_formula_unit": 0.0, "formation_energy_with_spin_orbit_eV_per_atom": -2.59, "band_gap_with_spin_orbit_eV": 0.56, "dimensions_of_bonding": 3, "is_polar": true, "nearest_neighbours_Å": {"Pu–O": 1.92, "Sr–O": 2.4, "Rb–O": 2.99}, "neighbours": {"Rb1": "12 O at 2.99 to 3.11 Å [RbO₁₂ cuboctahedron]", "Rb2 and Rb3": "12 O at 3.04 to 3.24 Å [RbO₁₂ cuboctahedron]", "Sr": "6 O at 2.40 to 2.53 Å [SrO₆ octahedron]", "Pu1": "6 O at 1.94 to 2.38 Å [PuO₆ octahedron, uneven bonds]", "Pu2": "6 O at 1.92 to 2.14 Å [PuO₆ octahedron, uneven bonds]", "O1, O3, O4 and O6": "1 Pu at 1.92 to 2.01 Å, 1 Sr at 2.40 to 2.53 Å and 4 Rb at 2.99 to 3.15 Å", "O2": "2 Pu at 1.97 and 2.38 Å (176° apart) and 4 Rb (1 at 3.04, 2 at 3.09 and 1 at 3.24 Å)", "O5": "2 Pu at 2.14 Å (177° apart) and 4 Rb at 3.08 to 3.17 Å"}, "shortest_distances_of_other_pairs_Å": {"Rb–Pu": 3.72, "Rb–Sr": 3.75}, "lowest_mixture_of_other_formulas": [{"formula": "Rb4SrPu3O12", "space_group": "Im-3m", "share_of_atoms": 0.667, "formation_energy_eV_per_atom": -2.636, "structure_is_from": "Alexandria"}, {"formula": "RbSr2PuO6", "space_group": "P2_1/c", "share_of_atoms": 0.167, "formation_energy_eV_per_atom": -2.742, "structure_is_from": "Alexandria"}, {"formula": "Rb2PuO4", "space_group": "I4/mmm", "share_of_atoms": 0.117, "formation_energy_eV_per_atom": -2.46, "structure_is_from": "the Materials Project"}, {"formula": "RbO2", "space_group": "Immm", "share_of_atoms": 0.05, "formation_energy_eV_per_atom": -0.936, "structure_is_by_analogy": true}], "energy_above_that_mixture_meV_per_atom": 29}, "notes_on_the_results": {"notes": ["The crystal's relaxation began in space group P-3m1 with 15 atoms in the primitive cell, and didn't keep that symmetry.", "Through its 6 O, Sr shares corners with 6 Pu. Through its 6 O, each Pu shares corners with 3 Sr and 3 Pu (Pu–O–Pu 176 to 177°). That count leaves out Rb.", "The starting structure's symmetry leaves electrons in a partly filled degenerate level, so strains that split it were tried too, and led to this state.", "Spin–orbit coupling, which the search of orders leaves out, splits an f shell's levels by itself, so the real crystal may gain nothing by distorting."]}, "run_times": {"relaxation_and_ground_state": ["The learned potential PET-OMat, first guess at the structure, which DFT may not use (15 atoms): 7 s on 4 vCPUs (AMD EPYC).", "r²SCAN single point, 14 runs (15 atoms): from 7 s (100 k-points, light settings) to 69 s (100 k-points, spin-polarised, light settings) on 4 vCPUs, summing to 8.5 min.", "r²SCAN single point, 37 runs (spin-polarised): from 13 s (30 atoms, 50 k-points, light settings) to 3.9 min (30 atoms, 24 k-points, light settings) on 16 vCPUs, summing to 41 min.", "r²SCAN relaxation, 7 runs (spin-polarised): from 49 s (15 atoms, 144 k-points, 6 steps) to 4.1 min (15 atoms, 72 k-points, 19 steps) on 16 vCPUs, summing to 16 min.", "r²SCAN single point with band energies, 3 runs (30 atoms, spin-polarised): from 46 s (36 k-points, bands at 10 k-points) to 3.9 min (72 k-points, bands at 90 k-points) on 16 vCPUs, summing to 6.5 min.", "r²SCAN+SOC single point with band energies, 2 runs (30 atoms, 36 k-points): 18 min (bands at 10 k-points) and 4.3 h (with a search for the band edges over many further k-points) on 16 vCPUs (Intel Xeon).", "Together these used 92 vCPU-hours."]}}